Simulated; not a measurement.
{"formula": "LiCeSn2", "space_group": "Cmcm", "property": "Mössbauer parameters", "of": {"nucleus": "119Sn"}, "method": {"name": "r²SCAN", "program": "dft", "known_error": "In our tests its isomer shifts missed 27 measured ones by 0.12 mm/s on average, and its splittings were typically a quarter off, and too large for tin(II)."}, "notes": ["The parameters are for atoms at rest. Velocities are for the γ ray of 23.87 keV. The splitting has the sign of eQVzz, for the excited level's tabulated quadrupole moment Q of −132 mb (Stone, IAEA, INDC(NDS)-0833, 2021). A site's number counts its element's sites in the structure's order.", "The hyperfine field rests on the calculated magnetic order, leaves out its orbital and dipolar parts, and isn't given as a value. At Sb in Pd₂MnSb it was 15% too large (Phys. Rev. C 13, OSTI 7362589).", "The isomer shift is against CaSnO₃ or SnO₂, from the density at the nucleus by a straight line that is fitted to the measured shifts of 27 sites. How well it ranks similar crystals hasn't been tested.", "Spin–orbit coupling is left out, which can move the gradients at and beside Ce and Sn. In our tests it moved some heavy elements' by next to nothing, and Bi's in Bi₂Se₃ by over half.", "The gradients are those of the magnetic state, whose order, uneven filling of the orbitals or slight distortion can give a site a gradient or an asymmetry that the structure's symmetry forbids.", "Where the asymmetry is near 1, the signs and Vzz's axis say little.", "The remaining notes are on the crystal's structure and ground state.", "A real form can lie above another if it is made at high pressure or temperature. DFT can also misrank two forms, as r²SCAN puts rutile above anatase, and hcp Co above bcc.", "r²SCAN leaves the 4f electron of trivalent Ce at the Fermi level, which can make an insulator a metal. A partly filled 4f shell has several states in r²SCAN, and a calculation can end in one that is up to 0.1 eV per atom above the lowest.", "r²SCAN can give a metal moments that are too large, or that the real one lacks, and can choose the wrong order."], "caution": "The crystal's structure or ground state is in some doubt; see the notes after the results.", "values": {"sites": {"Sn1": {"isomer_shift_mm_per_s": 1.9, "quadrupole_splitting_mm_per_s": -0.9, "Vzz_1e21_V_per_m2": 9.6, "asymmetry": 0.94, "Vzz_axis": "along c", "contact_hyperfine_field_T": null}, "Sn2": {"isomer_shift_mm_per_s": 2.07, "quadrupole_splitting_mm_per_s": 1.91, "Vzz_1e21_V_per_m2": -23.0, "asymmetry": 0.06, "Vzz_axis": "along b", "contact_hyperfine_field_T": null}}, "mean_isomer_shift_mm_per_s": 1.99}, "structure": {"cell": {"a": 4.559, "b": 19.09, "c": 4.555}, "sites": [["Li", "4c", 0, 0.176, 0.25], ["Ce", "4c", 0, 0.3927, 0.25], ["Sn", "4c", 0, 0.0433, 0.25], ["Sn", "4c", 0, 0.7502, 0.25]], "relaxed_in": "r²SCAN", "starting_structure": "a calculated one from the Materials Project"}, "ground_state": {"method": "r²SCAN", "program": "dft", "energy_above_hull_meV_per_atom": 6, "magnetic_order": "antiferromagnetic", "kind_of_order_is_decided_in_this_method": false}, "notes_on_the_results": {"notes": ["At Sn1 the calculation gives a contact hyperfine field of size 6.1 T.", "At Sn2 the calculation gives a contact hyperfine field of size 2.5 T.", "By Löwdin's projections, Sn1's valence shell holds 1.36 s and 3.00 p electrons, of which the p orbital along the axis of Vzz holds 0.87 electrons, and the two across it 1.06 each on average; Sn2's valence shell holds 1.46 s and 3.10 p electrons, of which the p orbital along the axis of Vzz holds 1.26 electrons, and the two across it 0.92 each on average. These counts move charge from anions to cations, so they compare only between sites with like neighbours, and to about 0.03 electron. In our tests such counts followed large changes of a gradient, but not always those of about 10%. In a few test crystals an s electron was worth about +3.6 mm/s of shift, and a p electron −0.4.", "The remaining notes are on the crystal's structure and ground state.", "The crystal lies 6 meV per atom above another structure of this formula, one built by analogy with a form of LiCeGe₂, in space group Pnma.", "The magnetic order is undecided, since the lowest states are too close to rank with confidence."]}, "run_times": {"this_property": ["r²SCAN single point with electric field gradients, 2 runs (16 atoms, spin-polarised): 58 s (224 k-points) and 97 s (504 k-points) on 16 vCPUs (AMD EPYC).", "r²SCAN single point (16 atoms, 384 k-points, spin-polarised): 98 s on 16 vCPUs (AMD EPYC).", "Together these used 67 vCPU-minutes."]}}